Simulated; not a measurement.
{"formula": "KCr2O4", "space_group": "P2/m", "property": "magnetocrystalline anisotropy and orbital moments", "method": {"name": "r²SCAN with spin–orbit coupling, by second variation with a local stand-in for r²SCAN's exchange–correlation kernel in the spins' response", "program": "dft", "known_error": "On 20 ferromagnetic metals in our tests, given their measured structures and orders, it had the measured easy direction for 15 and the anisotropy constant within a factor of two for 10, but another order can reverse its sign."}, "notes": ["These values belong to the calculated collinear order, which may well not be the real one, and another order would have others.", "The finest k-mesh has 3,456 points, with 62 empty bands and a smearing of 0.1 eV.", "An element's sites are numbered as they come in the structure.", "The remaining notes are on the crystal's structure and ground state.", "r²SCAN+U can choose the wrong magnetic order, or give one to a crystal that really has none."], "caution": "The crystal's structure or ground state is in some doubt; see the notes after the results.", "structure": {"cell": {"a": 5.015, "b": 2.965, "c": 6.444, "beta": 105.6}, "sites": [["K", "1a", 0, 0, 0], ["Cr", "1f", 0, 0.5, 0.5], ["Cr", "1g", 0.5, 0, 0.5], ["O", "2m", 0.2191, 0, 0.6562], ["O", "2n", 0.2785, 0.5, 0.3395]], "relaxed_in": "r²SCAN+U (U = 1 eV on Cr)", "starting_structure": "a guess, made by putting other elements into another crystal's structure, and relaxing or resizing it with learned potentials"}, "values": {"anisotropy_constant_MJ_per_m3": null}, "ground_state": {"method": "r²SCAN+U", "program": "dft", "energy_above_hull_meV_per_atom": 77, "magnetic_order": "ferromagnetic", "kind_of_order_is_decided_in_this_method": false}, "notes_on_the_results": {"notes": ["None of the figures below is given as a value, since it is an oxide or a halide that comes out as a metal, which is often false and then spoils the anisotropy.", "Spin–orbit coupling is added to the collinear state by second variation. In r²SCAN the spin moments within atomic spheres are Cr1 2.11, Cr2 2.13, O1 −0.04 μB. This calculation leaves out the U, so its moments and gap differ from the ground state's. The net spin moment gives μ₀M = 0.63 T.", "The easiest direction comes out as [1 0 −0.09]. Spins along b cost 0.0138 meV per magnetic atom more, and along [0.48 0 1], the hardest, 0.1232. The barrier between the first two is K = 0.048 MJ/m³, to within about 0.018 from the k-points and their smearing.", "Orbital moments within atomic spheres, in second variation, with the spins along [1 0 −0.09] and then along b, and positive where parallel to the atom's spin: Cr1 −0.039 and −0.040; Cr2 −0.039 and −0.036 μB.", "The remaining notes are on the crystal's structure and ground state.", "The crystal's relaxation began in space group P-1 with 7 atoms in the primitive cell, and ended within 0.03 Å of the higher symmetry of space group P2/m.", "Learned potentials relaxed some other structures of this formula and put them higher, and DFT didn't calculate them, so one may still be lower.", "The magnetic order is undecided, since the lowest states are too close to rank with confidence.", "The crystal comes out as a metal with its U, which suits insulators: a U favours moments, and an order of charges or orbitals that would open a gap can be missed."]}, "run_times": {"this_property": ["r²SCAN single point with force-theorem magnetic anisotropy, 2 runs (7 atoms, 432 k-points, spin-polarised): 28 s and 88 s (3,456-point k-mesh for the non-self-consistent bands) on 16 vCPUs (Intel Xeon).", "pymatgen, Ewald sums of magnetic dipoles: 1 s on 4 vCPUs (AMD EPYC).", "Together these used 31 vCPU-minutes."]}}